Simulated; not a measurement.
{"formula": "SrHfV2O8", "space_group": "C2/m", "property": "Seebeck coefficient against doping and temperature", "of": {"carriers": "electrons"}, "method": {"name": "Boltzmann equation at a constant relaxation time, on HSE06's bands with spin–orbit coupling, as our own script fitted them to its levels and r²SCAN's", "program": "The DFT code and BoltzTraP2 26.3.1", "known_error": "In our only tests with gaps over 1 eV in r²SCAN, on three oxides and TiCoSb, whose gaps reach 2.2 eV, it fell short of all 14 measured coefficients, typically by a third."}, "notes": ["BoltzTraP2 interpolated the bands from 157 k-points that symmetry leaves distinct, and misses further points near the edges by about 1 meV.", "Each mass is that of one parabolic band with as many electrons and the same conductivity or Seebeck coefficient.", "While one sign of carrier conducts, the coefficient depends on how the relaxation time changes with energy, and not on its length. The second set of values has scattering in proportion to the density of states, which in doped crystals missed measurements by more, nearly always falling short, and sometimes had the wrong sign.", "The highest power factor is sought among the dopings of 10¹⁷ to 10²¹ per cm³ that give the coefficient the carriers' own sign, and leave the Fermi level within 0.5 eV of the gap.", "Doping only moves the Fermi level in the static crystal's bands, which is crude at 10²¹ per cm³. Phonon drag and polarons are left out, and whether the crystal can be so doped or so heated isn't calculated.", "The remaining notes are on the crystal's structure and ground state.", "In our tests on thirteen oxides of pentavalent V, the gap in r²SCAN was from 13% narrower than the measured one to 30% wider, and more often wider."], "caution": "Some of these results are doubtful; see the notes after them.", "structure": {"cell": {"a": 8.736, "b": 5.731, "c": 7.344, "beta": 91.18}, "sites": [["Sr", "2a", 0, 0, 0], ["Hf", "2c", 0, 0, 0.5], ["V", "4i", 0.366, 0, 0.7265], ["O", "4i", 0.2307, 0, 0.5578], ["O", "4i", 0.2875, 0, 0.9281], ["O", "8j", 0.025, 0.2449, 0.293]], "relaxed_in": "r²SCAN", "starting_structure": "a calculated one, made by putting other elements into a structure from the Materials Project or the Crystallography Open Database and relaxing it with the learned potential PET-OMat"}, "values": {"net_doping_per_cm3": [1e+18, 1e+19, 1e+20, 1e+21], "seebeck_coefficient_microvolt_per_K": {"300 K": [-536, -340, -160, -36], "600 K": [-627, -430, -237, -71], "900 K": [-676, -478, -282, -102]}, "seebeck_coefficient_with_scattering_by_density_of_states_microvolt_per_K": {"300 K": [-476, -281, -110, -24], "600 K": [-574, -377, -189, -36], "900 K": [-627, -429, -235, -56]}, "seebeck_coefficient_by_axis_microvolt_per_K": {"best conducting": {"300 K": [-540, -343, -164, -36], "600 K": [-631, -433, -240, -66], "900 K": [-675, -477, -280, -94]}, "second": {"300 K": [-540, -344, -164, -38], "600 K": [-633, -435, -242, -80], "900 K": [-685, -487, -291, -115]}, "third": {"300 K": [-506, -309, -121, 2], "600 K": [-573, -374, -179, -30], "900 K": [-622, -424, -228, -76]}}, "conductivity_over_relaxation_time_1e18_per_ohm_m_s": {"300 K": [0.023, 0.23, 2.2, 18], "600 K": [0.021, 0.21, 2.0, 16], "900 K": [0.018, 0.18, 1.7, 13]}, "conductivity_over_relaxation_time_by_axis_1e18_per_ohm_m_s": {"best conducting": {"300 K": [0.038, 0.38, 3.7, 31], "600 K": [0.035, 0.35, 3.4, 28], "900 K": [0.03, 0.3, 2.9, 22]}, "second": {"300 K": [0.025, 0.25, 2.4, 20], "600 K": [0.023, 0.23, 2.2, 19], "900 K": [0.02, 0.2, 2.0, 16]}, "third": {"300 K": [0.0072, 0.07, 0.59, 1.4], "600 K": [0.0045, 0.044, 0.39, 1.4], "900 K": [0.0029, 0.029, 0.26, 1.3]}}, "fermi_level_above_the_conduction_band_bottom_eV": {"300 K": [-0.1, -0.03, 0.04, 0.23], "600 K": [-0.25, -0.13, 0.0, 0.21], "900 K": [-0.43, -0.25, -0.07, 0.18]}, "conductivity_mass_in_electron_masses": {"300 K": [1.2, 1.2, 1.3, 1.6], "600 K": [1.4, 1.4, 1.4, 1.8], "900 K": [1.6, 1.6, 1.6, 2.1]}, "seebeck_mass_in_electron_masses": {"300 K": [1.4, 1.4, 1.4, 1.2], "600 K": [1.4, 1.4, 1.4, 1.2], "900 K": [1.4, 1.4, 1.4, 1.2]}, "highest_power_factor_over_relaxation_time_1e10_W_per_m_K2_s": {"300 K": 5.8, "600 K": 13, "900 K": 18}, "doping_at_that_power_factor_per_cm3": {"300 K": 2e+20, "600 K": 3e+20, "900 K": 4e+20}, "seebeck_coefficient_at_that_power_factor_microvolt_per_K": {"300 K": -130, "600 K": -159, "900 K": -176}, "gap_of_these_bands_eV": 4.61}, "ground_state": {"method": "r²SCAN", "program": "dft", "energy_above_hull_meV_per_atom": 1, "magnetic_order": "none"}, "notes_on_the_results": {"notes": ["The bands are r²SCAN's, corrected by a fit to HSE06's own levels at 41 k-points. Near the edges the fit misses a point that is left out of it by about 2 meV, on average.", "The bands have a gap of 4.61 eV, against a gap of 3.47 eV in r²SCAN with spin–orbit coupling.", "Within 0.3 eV of their bottom, the conduction bands have minima at Γ (one valley).", "The values without an axis are for grains of all orientations side by side. In so low a symmetry the axes are the conductivity's principal ones, which are found anew at each doping and temperature. It can conduct under 5% as well along the third as it does at best, so the coefficient there is of little use."]}, "run_times": {"this_property": ["r²SCAN+SOC single point with band energies, 4 runs (12 atoms, 48 k-points): from 8 s (bands at 7 k-points) to 25 s (bands at 72 k-points) on 16 vCPUs, summing to 63 s.", "Gaussian-process model of a hybrid's correction to the bands, 3 runs: 2 s each on 4 vCPUs (AMD EPYC), summing to 6 s.", "HSE06+SOC single point with band energies, 2 runs (12 atoms, 24 k-points, light settings): 74 s (bands at 18 k-points) and 1.9 min (bands at 12 k-points) on 16 vCPUs (Intel Xeon).", "BoltzTraP2, band interpolation and Boltzmann transport (12 atoms, 12 bands, 157 irreducible k-points): 6 s on 4 vCPUs (Intel Xeon).", "BoltzTraP2, band interpolation and search for valleys (12 atoms, 12 bands, 157 irreducible k-points): 2 s on 4 vCPUs (Intel Xeon).", "Together these used 68 vCPU-minutes."]}}